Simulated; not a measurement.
{"formula": "Ca2CuTeO6", "space_group": "P2_1/c", "property": "altermagnetism and spin splitting", "method": {"name": "r²SCAN+U (U = 3 eV on Cu)", "program": "dft", "known_error": "Its classing of a given order agreed with a second analysis for all 137 antiferromagnets in our tests, and r²SCAN overstated the largest splitting by 40% in the one metal that we set against photoemission (Yang et al., arXiv:2405.12575)."}, "notes": ["These values belong to the calculated collinear order, which may well not be the real one, and another order would have others.", "In the calculated order, spins are opposed in all of the Cu–Cu pairs at 5.45 Å and in none at 5.52 Å. The real crystal's pattern can be another.", "The remaining notes are on the crystal's structure and ground state.", "In our tests on ten oxides and oxychlorides of divalent Cu, the gap in r²SCAN with a U missed measured ones by 0.4 eV on average, and was from 1.0 too narrow to 0.4 too wide.", "r²SCAN+U can choose the wrong magnetic order, or give one to a crystal that really has none."], "caution": "Some of these results are doubtful; see the notes after them.", "structure": {"cell": {"a": 5.521, "b": 5.715, "c": 9.267, "beta": 126.46}, "sites": [["Ca", "4e", 0.2587, 0.0579, 0.7498], ["Cu", "2a", 0, 0, 0], ["Te", "2d", 0.5, 0, 0.5], ["O", "4e", 0.1548, 0.0344, 0.2496], ["O", "4e", 0.2599, 0.6818, 0.0457], ["O", "4e", 0.3713, 0.2182, 0.0498]], "relaxed_in": "r²SCAN+U (U = 3 eV on Cu)", "starting_structure": "a calculated one from the Alexandria database"}, "values": {"is_altermagnet": true, "largest_spin_moment_within_a_sphere_μB": 0.73, "wave_type": "d", "mean_splitting_in_the_top_1_eV_of_filled_states_eV": 0.018, "mean_splitting_in_the_bottom_1_eV_of_empty_states_eV": 0.004, "largest_splitting_in_those_filled_states_eV": 0.146, "is_clearly_below_other_sorts_of_order": false, "best_other_order_less_best_altermagnet_meV_per_magnetic_atom": -0.2}, "ground_state": {"method": "r²SCAN+U", "program": "dft", "energy_above_hull_meV_per_atom": 20, "magnetic_order": "antiferromagnetic"}, "notes_on_the_results": {"notes": ["It is an altermagnet, of d-wave type. No translation or inversion takes one spin's atoms to the other's, but a twofold screw rotation does. So the two spins' bands are split, with a sign that changes across two surfaces through Γ. Of the orders that were searched, the best that isn't an altermagnet lies within 0.5 meV per Cu of it, which is too close to rank. That compares the best order of each sort on the structure and k-points of the search's rougher runs, and so leaves out what each gains by relaxing. An order that alternates from cell to cell is no altermagnet. For each of the 7 distinct ways to double the cell, the one that is most like this order was also run, with no atom moved from this order's own relaxed structure. The lowest of those, which alternates across the (100) planes, lies within 0.5 meV per Cu of it, which is too close to rank. The energy that is given for the best other order counts the lowest of the doubled cells too.", "The splittings leave out spin–orbit coupling, and are between each band and the same band of the other spin at its k-point. A mean splitting is over a mesh of 1,009 k-points that is skewed to keep off the planes where symmetry allows no splitting. The largest splitting found in the top 1 eV of the filled states is 0.15 eV, between −0.56 and −0.41 eV from the valence top, at a point near k = (0.34, 0.29, −0.16). Bands are paired in order of energy, which understates a splitting where they cross. Here k is in the reciprocal axes of the conventional cell."]}, "run_times": {"this_property": ["r²SCAN+U single point with band energies (20 atoms, 160 k-points, bands at 504 k-points, spin-polarised): 82 s on 16 vCPUs (AMD EPYC).", "r²SCAN+U single point, 8 runs (spin-polarised): from 20 s (20 atoms, 96 k-points) to 42 s (40 atoms, 48 k-points) on 16 vCPUs (AMD EPYC), summing to 4.3 min.", "Together these used 90 vCPU-minutes."]}}